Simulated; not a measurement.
{"formula": "Ba2N", "space_group": "R-3m", "property": "surface energy and work function", "of": {"face": "(0 1 -1 2)", "termination": "Ba, with N at 1.53 Å beneath it as cut"}, "method": {"name": "r²SCAN+rVV10 on a slab", "program": "dft"}, "notes": ["The cut breaks 6.3 Ba–N (2.74 Å) bonds per nm², for the two new faces together.", "The slab is bare and stoichiometric. A learned potential (PET-OMat) chose its cut and starting positions, from which r²SCAN+rVV10 relaxed it."], "caution": "Some of these results are doubtful; see the notes after them.", "values": {"surface_energy_J_per_m2": null, "work_function_eV": null}, "structure": {"cell": {"a": 3.98, "c": 22.764}, "sites": [["Ba", "6c", 0, 0, 0.2679], ["N", "3a", 0, 0, 0]], "relaxed_in": "r²SCAN+rVV10", "starting_structure": "a measured one from the Crystallography Open Database", "slab": {"atoms": 15, "thickness_A": 16.5, "surface_cell": {"a": 3.98, "b": 7.93, "gamma": 90.0}}}, "ground_state": {"method": "r²SCAN+rVV10", "program": "dft", "energy_above_hull_meV_per_atom": 0, "magnetic_order": "none"}, "notes_on_the_results": {"notes": ["Those differ slightly, which adds to the error of any difference between the runs, and can by itself fail a check.", "More than 3.5 Å below the face, neighbouring atoms move 1.7 Å against each other as the slab relaxes, so it may no longer be a piece of this crystal. So its figures are unreliable, and none is given as a value."], "on_the_method": {"known_error": "None applies, since it gives no value."}}, "run_times": {"this_property": ["The learned potential PET-OMat, first guess at the structure, which DFT may not use (3 atoms): 11 s on 4 vCPUs (AMD EPYC).", "The learned potential PET-OMat, screening and relaxations of candidate slabs, 3 runs (at most 112 atoms): from 24 s (1 face) to 1.8 min (12 faces) on 16 vCPUs (AMD EPYC), summing to 2.7 min.", "r²SCAN+rVV10 relaxation in a fixed cell, 3 runs (cell with vacuum): from 5 s (6 atoms, 100 k-points, 6 steps) to 2.0 min (15 atoms, 50 k-points, 12 steps) on 16 vCPUs, summing to 2.8 min.", "r²SCAN+rVV10 single point (6 atoms, 196 k-points, cell with vacuum): 25 s on 4 vCPUs (Intel Xeon).", "r²SCAN+rVV10 single point (15 atoms, 98 k-points, cell with vacuum): 94 s on 16 vCPUs (Intel Xeon).", "r²SCAN+rVV10 single point, 3 runs (3 atoms): from 35 s (1,764 k-points) to 1.8 min (1,960 k-points) on 4 vCPUs (Intel Xeon), summing to 3.5 min.", "r²SCAN+rVV10 single point (15 atoms, 98 k-points, cell with vacuum): 31 s on 16 vCPUs (Intel Xeon).", "Together these used 2.3 vCPU-hours.", "These runs were for 3 cuts of its faces together."]}}